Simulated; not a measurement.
{"formula": "Mg14ZrBi", "space_group": "Amm2", "property": "magnetic ground state among collinear orders", "method": {"name": "r²SCAN", "program": "dft", "known_error": "On metals with no moment on V to Ni or in an f shell in our tests, it told rightly whether a magnet has a net moment or is an antiferromagnet in 4 of 7, gave moments to 7 of 18 that have no magnetic order, and made weak magnets' moments several times too large. Its competing phases and elements may have used any of our builds. Put on one zero, their energies agreed within 0.13 meV per atom in nine of ten, but about one magnetic run in fifty ended in another state."}, "notes": ["The moments are spins alone, and a site's is that within a sphere whose radius is about 0.4 of its atom's shortest bond.", "The values with spin–orbit coupling rest on a further run, with no atom moved and the spins started along c. All the others leave it out."], "caution": "Some of these results are doubtful; see the notes after them.", "structure": {"cell": {"a": 10.421, "b": 6.285, "c": 11.135}, "sites": [["Mg", "2a", 0, 0, 0.0003], ["Mg", "2a", 0, 0, 0.5], ["Mg", "4c", 0.2466, 0, 0.1669], ["Mg", "4c", 0.2491, 0, 0.6615], ["Mg", "4d", 0, 0.2496, 0.7496], ["Mg", "4e", 0.5, 0.2467, 0.7479], ["Mg", "8f", 0.2454, 0.2448, 0.4134], ["Zr", "2b", 0.5, 0, 0.4972], ["Bi", "2b", 0.5, 0, -0.001]], "relaxed_in": "r²SCAN", "starting_structure": "a calculated one from the Materials Project"}, "values": {"magnetic_order": "antiferromagnetic", "kind_of_order_is_decided_in_this_method": true, "net_moment_μB_per_formula_unit": 0.0, "site_moments_μB": {"Zr": [0.5, -0.5]}, "with_spin_orbit": {"sizes_of_spin_moments_μB": {"Zr": 0.51}}, "without_it_on_the_same_k_points": {"sizes_of_spin_moments_μB": {"Zr": 0.5}}, "list_of_orders": [{"order": "the ground state's order (spins opposed in all of the Zr–Zr pairs at 6.27 Å and all at 10.44 Å)", "energy_meV_per_magnetic_atom": -12.6}, {"order": "spins opposed in all of the Zr–Zr pairs at 6.27 Å and none at 10.44 Å", "energy_meV_per_magnetic_atom": -10.1}, {"order": "no moments", "energy_meV_per_magnetic_atom": 0}]}, "ground_state": {"method": "r²SCAN", "program": "dft", "energy_above_hull_meV_per_atom": 73}, "notes_on_the_results": {"notes": ["By their coarse meshes of k-points, the list's energies can be several meV off.", "Learned potentials relaxed some other structures of this formula and put them higher, and DFT didn't calculate them, so one may still be lower.", "Spins are opposed in all of the Zr–Zr pairs at 6.29 Å and in half at 6.39 Å. The spins form alternating (111) layers, 4.8 Å apart. Only some starts reach its moments, and DFT often gives such a metal moments that the real one lacks, so this one's may not be real.", "This is the lowest state found from eight collinear starts. The list's distances and energies, per Zr, are from rougher runs with fewer k-points, on the structure relaxed from parallel spins. With the two compared states relaxed and with the full k-points, this state lies 8.4 meV per Zr below the state without moments."]}}